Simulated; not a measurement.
{"series": "H that leaves one passivated site, to end in a nearby bond (at H124, a dangling bond on Si, backed by three Si (a centre of the Pb family)) in a stack of SiO₂ on strained Si₀.₇₅Ge₀.₂₅(110), by the charge", "what_changes": "the charge", "about": "These values are gathered from the members' own records, and the series may have further members that aren't given here. A pair of members is compared in the methods that have both. The methods disagree on it if two put it in opposite orders, each by more than any stated margin, and it's otherwise too close to tell if one is within that margin. Signs are counted likewise. A percentage is null where the mean size is within the margin. Agreement between methods doesn't show that they're right.", "quantities": [{"quantity": "the reverse barrier, in eV", "methods_and_checks": ["Plane-wave PAW DFT, with waves that fade out about a cutoff of 510 eV and end at 561, the one k-point (¼, ¼, ¼) and 0.01 eV of Gaussian smearing. A learned potential proposed each route, and r²SCAN and HSE06 each relaxed its ends and its elastic band, unless a member's note says otherwise. The other hybrids are single points on HSE06's path, and the other functionals on r²SCAN's. Each member has its own lowest route, so the partner atoms can differ, as well as what the series changes. A route has a start and an end. Each is this route's own local minimum, with the reactants or the products side by side, and their lowest form can lie well under it. Against 10 measured activation energies of H₂'s reaction with dangling bonds and of the H's loss, with zero-point terms, HSE06 was 0.35 eV off on average (16% of their size). That missed our marks, but beat predicting no change between like cases. The others' mean misses were: HISS 0.36 eV (17%), r²SCAN 0.39 eV (18%). At the Si and Ge of a channel, its barriers counted from H₂ in the gas were on average 0.33 eV too low (21%), and its energies to free an H atom 0.48 eV too high (18%). Some of the measured barriers count from H₂ dissolved in the oxide, which could move that first error by 0.1 eV (6%) either way. Those are all in Si, SiGe, SiC or SiO₂, and no other material's, passivant's or step's energy was checked."], "members": [{"member": "no added charge", "note": "It breaks Si3–Si4 and Si8–H232. It forms Si3–H232 and Si4–H232.", "HSE06": 0.71, "HISS": 0.83, "r²SCAN": 0.67, "RPBE": 0.6}, {"member": "+1", "note": "It breaks Si7–Si9 and Si8–H232. It forms Si7–H232 and Si9–H232. In HSE06 an atom over 5 Å away moves by over 0.4 Å between the ends, so the energies may include a change in the stack itself. In r²SCAN the program warned that an end may lie above its minimum, which would make the barrier from it too low.", "HSE06": 0.68, "HISS": 0.84, "r²SCAN": 0.62}], "agreement": {"margin": 0.05, "all methods": {"on_each_member's_sign": {"agree": 2, "disagree": 0}, "on_each_pair's_order": {"agree": 0, "disagree": 0, "too_close_to_tell": 1}}, "HISS against HSE06": {"on_each_member's_sign": {"agree": 2, "disagree": 0}, "on_each_pair's_order": {"agree": 0, "disagree": 0, "too_close_to_tell": 1}, "mean_difference": 0.14, "mean_absolute_difference_as_percent_of_the_mean_size": 20.1, "mean_absolute_difference_in_changes_between_members_as_percent_of_their_mean_size": null}, "r²SCAN against HSE06": {"on_each_member's_sign": {"agree": 2, "disagree": 0}, "on_each_pair's_order": {"agree": 0, "disagree": 0, "too_close_to_tell": 1}, "mean_difference": -0.05, "mean_absolute_difference_as_percent_of_the_mean_size": 7.2, "mean_absolute_difference_in_changes_between_members_as_percent_of_their_mean_size": null}}}, {"quantity": "the top's height over the separated reactants, with the site neutral, any molecule in the gas and any carrier at the band edge of Si₀.₇₅Ge₀.₂₅, in eV", "methods_and_checks": ["Plane-wave PAW DFT, with waves that fade out about a cutoff of 510 eV and end at 561, the one k-point (¼, ¼, ¼) and 0.01 eV of Gaussian smearing. A learned potential proposed each route, and r²SCAN and HSE06 each relaxed its ends and its elastic band, unless a member's note says otherwise. The other hybrids are single points on HSE06's path, and the other functionals on r²SCAN's. Each member has its own lowest route, so the partner atoms can differ, as well as what the series changes. A route has a start and an end. Each is this route's own local minimum, with the reactants or the products side by side, and their lowest form can lie well under it. Against 10 measured activation energies of H₂'s reaction with dangling bonds and of the H's loss, with zero-point terms, HSE06 was 0.35 eV off on average (16% of their size). That missed our marks, but beat predicting no change between like cases. The others' mean misses were: HISS 0.36 eV (17%), r²SCAN 0.39 eV (18%). At the Si and Ge of a channel, its barriers counted from H₂ in the gas were on average 0.33 eV too low (21%), and its energies to free an H atom 0.48 eV too high (18%). Some of the measured barriers count from H₂ dissolved in the oxide, which could move that first error by 0.1 eV (6%) either way. Those are all in Si, SiGe, SiC or SiO₂, and no other material's, passivant's or step's energy was checked."], "members": [{"member": "no added charge", "note": "It breaks Si3–Si4 and Si8–H232. It forms Si3–H232 and Si4–H232.", "HSE06": 2.75, "HISS": 3.04, "r²SCAN": 2.64, "RPBE": 2.5}, {"member": "+1", "note": "It breaks Si7–Si9 and Si8–H232. It forms Si7–H232 and Si9–H232. In HSE06 an atom over 5 Å away moves by over 0.4 Å between the ends, so the energies may include a change in the stack itself. In r²SCAN the program warned that an end may lie above its minimum, which would make the barrier from it too low.", "HSE06": 2.56, "HISS": 2.63, "r²SCAN": 2.62}], "agreement": {"margin": 0.05, "all methods": {"on_each_member's_sign": {"agree": 2, "disagree": 0}, "on_each_pair's_order": {"agree": 0, "disagree": 0, "too_close_to_tell": 1}}, "HISS against HSE06": {"on_each_member's_sign": {"agree": 2, "disagree": 0}, "on_each_pair's_order": {"agree": 1, "disagree": 0}, "mean_difference": 0.18, "mean_absolute_difference_as_percent_of_the_mean_size": 6.8, "mean_absolute_difference_in_changes_between_members_as_percent_of_their_mean_size": 115.8}, "r²SCAN against HSE06": {"on_each_member's_sign": {"agree": 2, "disagree": 0}, "on_each_pair's_order": {"agree": 0, "disagree": 0, "too_close_to_tell": 1}, "mean_difference": -0.025, "mean_absolute_difference_as_percent_of_the_mean_size": 3.2, "mean_absolute_difference_in_changes_between_members_as_percent_of_their_mean_size": 89.5}}}]}